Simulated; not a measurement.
{"material": "amorphous SiO₂/largely crystalline HfO₂ with an oxide layer of 75% Gd and 25% Sr", "family": "dipole layers between amorphous silica and largely crystalline hafnia", "design": {"dopant": "Sr", "codopant": "Gd", "share": 75}, "added_cations_1e14_per_cm2": {"Gd": 5.44, "Sr": 1.81}, "method": "Learned potentials made this structure. NEP89 quenched the two films, and PET-MAD relaxed them, and then, with every mass set to 25 u, melted the middle of the stack at 5000 K, held it at 3200 K for 4.5 ps, cooled it to 1400 K in 9 ps and then to 100 K, and relaxed it. r²SCAN in VASP at 420 eV (PAW, Γ point, dipole correction) then relaxed it for up to 12 steps, towards 0.12 eV/Å. Atoms tagged 0 stayed where the potentials put them, and those tagged 2 moved as one body. A threshold shift is the vacuum step of a blank, which is the same stack with a layer of HfO₂, less this stack's. The learned potential is poor for open 4f shells, so it melted Y in place of Gd, and only the DFT relaxation tells the two apart. There Gd is trivalent, with its 4f electrons held in the core, so their levels are left out of the gap. Our DFT code has no PAW file of Eu, Gd or Yb with 4f in the core, so VASP calculated these cells. The undoped ones are our DFT code's.", "check_against_measurements": "This method missed its check: for six elements, differences between mean shifts were 0.32 V off, where 0.25 was allowed and predicting no change gives 0.44. That supports a large change's direction, and not its size. The other quantities are unchecked. Measured with Gd alone, in other stacks: about −0.35 V from a cap of unknown dose, though +0.11 V without the gate's silicon overlayer (Caraveo-Frescas et al., Applied Physics Letters, 2012). Measured with Sr alone, in other stacks: the most negative of five caps of unknown dose (Kirsch et al., Applied Physics Letters, 2008), whose shifts were 0.25 to 0.6 V in size (Sivasubramani et al., VLSI Symposium 2007).", "limits": "There is no silicon channel, gate metal or fixed charge, and the layer was put at the interface by hand. The potentials have no explicit long-range electrostatics. PET-MAD's energies favour large dipoles more than r²SCAN's do, so it probably exaggerates differences between layers. The slab's free faces can set its gap. The melt's height is fixed by an assumed volume for each oxide, which the added thickness mostly repeats.", "note": "This is one small glass. Its step scatters from glass to glass by 0.6 to 1.2 V, depending on the layer, so only the mean of many is a prediction. A state's shares are of its weight inside VASP's PAW spheres, and another division would give other shares.", "zero_of_the_shifts": "The blank only adds HfO₂ to HfO₂, which should shift nothing, yet its vacuum step lies 0.26 ± 0.05 V from that of the stack with no layer, for an unknown cause. So the zero of these shifts is unsure by about that much, and those from the blank were mostly more negative than the measured ones.", "threshold_shift_of_all_cells_V": {"mean": -0.618, "standard_error": 0.074, "cells": 128, "mean_from_the_stack_with_no_layer": -0.353}, "r2SCAN": {"vacuum_step_hafnia_less_silica_eV": -0.331, "slab_gap_eV": 3.942, "highest_filled_state_shares": {"O": 0.91, "Si": 0.0, "Hf": 0.05, "Gd": 0.04, "Sr": 0.0}, "lowest_empty_state_shares": {"O": 0.49, "Si": 0.34, "Hf": 0.01, "Gd": 0.14, "Sr": 0.01}, "threshold_shift_V": -1.365, "largest_force_left_eV_per_angstrom": 0.143, "dopants": {"Gd": {"effective_coordination_number": 5.39, "oxygen_bond_angstrom": 2.309, "share_of_its_oxygens_on_Si": 0.5, "share_of_its_oxygens_on_Hf": 0.45}, "Sr": {"effective_coordination_number": 5.76, "oxygen_bond_angstrom": 2.527, "share_of_its_oxygens_on_Si": 0.62, "share_of_its_oxygens_on_Hf": 0.46}}, "Si_O_Si_bridges": 43, "oxygens_on_one_Si": 10, "O_O_bonds": 0}, "structure_from_the_learned_potentials": {"cell_angstrom": [10.5, 10.5, 29.0], "elements": "O O O O O Si Si O O O O O O O Si O O Si O O O Si Si Si Si O O Si O O O Si O Si O O O O O O O Si O O O Si O Si O O Si Si O O Si O Si O O Si Si O O O Si O Si O O Si O Si O O O O Hf Hf O Hf Hf O O O O O O O O Hf O O Hf Hf O Hf O Hf Hf O O O Hf O Hf Hf O Hf O Hf O O O O Hf O Hf Hf O Hf O Hf O Hf O O O O O O O O O O O O O O O Hf Hf Hf O O O Gd O Sr Gd Gd Gd O O Sr O O Gd O O O Gd O O", "tags": "0001000011000001111000010111010011111001001001101011111011010011100111102112122122111112222121222111112112221121221212221112111222121122212121121111111111111111111", "positions_angstrom": [[8.595, 2.858, 5.145], [7.49, 2.323, 7.455], [4.572, 2.184, 7.739], [1.872, 5.412, 12.357], [8.938, 7.068, 8.396], [7.246, 3.088, 6.046], [4.482, 1.883, 6.15], [7.182, 4.684, 6.328], [6.898, 3.512, 11.903], [5.977, 0.626, 9.508], [0.291, 10.341, 7.809], [3.583, 8.041, 5.693], [9.866, 8.601, 6.103], [5.073, 6.066, 6.257], [10.054, 2.414, 5.747], [3.445, 7.551, 14.935], [10.111, 5.377, 13.521], [5.154, 2.066, 9.26], [4.444, 9.216, 10.259], [5.875, 2.416, 5.466], [7.478, 7.368, 6.295], [3.532, 6.531, 6.297], [8.811, 2.454, 8.377], [3.378, 1.82, 13.89], [6.568, 6.095, 6.832], [8.583, 3.567, 9.554], [2.272, 0.232, 10.075], [5.613, 3.668, 12.957], [2.935, 6.519, 7.818], [3.198, 5.112, 10.078], [10.207, 0.818, 5.409], [3.209, 9.513, 6.281], [4.265, 4.15, 12.199], [0.576, 7.566, 9.993], [1.311, 2.49, 11.348], [3.891, 2.16, 10.267], [9.032, 1.12, 9.329], [2.65, 5.409, 5.483], [6.499, 6.269, 8.453], [6.026, 3.425, 9.526], [4.184, 0.282, 5.905], [2.167, 3.931, 6.024], [0.926, 6.154, 9.18], [8.343, 9.506, 7.922], [10.048, 2.59, 7.357], [7.578, 6.913, 9.435], [7.539, 0.274, 14.139], [9.527, 10.202, 8.819], [7.579, 5.705, 10.552], [0.786, 3.398, 5.321], [3.404, 5.434, 11.698], [2.56, 1.567, 11.0], [10.14, 8.958, 9.758], [2.101, 8.206, 10.168], [0.586, 6.43, 12.781], [2.064, 4.099, 7.659], [2.992, 9.396, 9.493], [3.059, 0.98, 12.485], [1.741, 9.798, 5.685], [7.257, 4.074, 10.389], [8.673, 8.107, 7.127], [3.147, 9.31, 7.883], [10.474, 7.027, 11.391], [6.59, 9.942, 11.788], [6.032, 9.67, 10.307], [3.262, 2.797, 5.62], [2.335, 5.307, 8.729], [6.96, 8.368, 9.869], [7.405, 8.065, 13.75], [6.81, 9.551, 13.368], [5.29, 9.38, 13.961], [0.245, 10.005, 6.219], [4.035, 2.679, 23.788], [7.749, 2.7, 19.894], [5.258, 4.509, 18.157], [1.593, 2.678, 23.849], [9.152, 0.995, 19.691], [2.743, 4.428, 23.423], [9.243, 7.927, 21.834], [1.623, 7.967, 15.646], [0.154, 6.177, 22.324], [9.284, 9.682, 23.785], [6.726, 2.411, 16.23], [5.243, 6.194, 20.172], [6.946, 6.256, 16.138], [5.296, 9.704, 20.151], [5.005, 2.298, 13.7], [9.283, 2.682, 23.787], [6.842, 2.68, 23.842], [2.742, 0.927, 23.422], [6.523, 0.93, 22.024], [7.95, 6.111, 19.755], [7.989, 4.429, 23.416], [3.923, 4.602, 19.644], [1.593, 9.676, 23.848], [0.156, 2.679, 22.319], [9.245, 0.936, 21.831], [1.243, 9.896, 18.482], [3.93, 0.783, 19.64], [10.474, 9.808, 20.201], [2.774, 6.47, 19.515], [10.302, 0.784, 17.903], [2.742, 7.926, 23.425], [2.369, 1.183, 18.575], [1.1, 5.922, 18.427], [5.404, 6.18, 22.314], [6.518, 4.43, 22.025], [7.989, 7.928, 23.417], [8.021, 9.633, 19.9], [6.458, 2.654, 18.327], [3.995, 0.93, 21.837], [7.976, 7.895, 18.029], [6.842, 6.18, 23.84], [4.036, 9.682, 23.794], [9.208, 7.888, 19.708], [3.994, 7.934, 21.838], [4.057, 7.952, 19.74], [7.992, 0.93, 23.414], [1.271, 0.928, 22.033], [0.158, 9.677, 22.318], [10.436, 6.074, 20.202], [9.071, 4.321, 19.66], [4.866, 2.662, 19.996], [5.405, 2.679, 22.316], [0.273, 7.933, 18.449], [7.721, 4.289, 17.864], [10.308, 2.654, 20.203], [1.269, 4.43, 22.037], [1.595, 6.177, 23.855], [4.038, 6.18, 23.791], [2.77, 9.506, 19.818], [6.843, 9.68, 23.842], [5.369, 7.914, 18.192], [2.329, 9.131, 17.053], [9.24, 4.435, 21.832], [3.991, 4.433, 21.835], [9.284, 6.179, 23.796], [7.782, 0.964, 18.124], [1.271, 7.924, 22.036], [6.675, 9.616, 18.431], [5.404, 9.68, 22.319], [6.608, 6.162, 18.239], [10.263, 4.476, 18.069], [6.52, 7.93, 22.026], [1.18, 6.285, 16.464], [5.383, 6.907, 14.326], [5.229, 0.778, 18.018], [1.291, 2.732, 17.038], [8.907, 0.711, 16.016], [8.392, 8.008, 15.794], [0.466, 3.38, 13.238], [2.282, 2.947, 14.239], [10.145, 9.239, 15.736], [3.176, 8.905, 12.763], [2.378, 4.231, 18.53], [9.624, 2.687, 15.084], [5.543, 0.6, 15.544], [3.434, 0.782, 15.094], [4.221, 6.714, 12.235], [1.075, 7.716, 13.619], [7.837, 4.134, 15.605], [6.145, 4.687, 14.089], [7.058, 9.662, 16.407]]}, "structure_after_r2SCAN": {"cell_angstrom": [10.5, 10.5, 29.0], "elements": "O O O O O Si Si O O O O O O O Si O O Si O O O Si Si Si Si O O Si O O O Si O Si O O O O O O O Si O O O Si O Si O O Si Si O O Si O Si O O Si Si O O O Si O Si O O Si O Si O O O O Hf Hf O Hf Hf O O O O O O O O Hf O O Hf Hf O Hf O Hf Hf O O O Hf O Hf Hf O Hf O Hf O O O O Hf O Hf Hf O Hf O Hf O Hf O O O O O O O O O O O O O O O Hf Hf Hf O O O Gd O Sr Gd Gd Gd O O Sr O O Gd O O O Gd O O", "tags": "0001000011000001111000010111010011111001001001101011111011010011100111102112122122111112222121222111112112221121221212221112111222121122212121121111111111111111111", "positions_angstrom": [[8.595, 2.858, 5.145], [7.49, 2.323, 7.455], [4.572, 2.184, 7.739], [2.06, 5.465, 12.308], [8.938, 7.068, 8.396], [7.246, 3.088, 6.046], [4.482, 1.883, 6.15], [7.182, 4.684, 6.328], [7.072, 3.464, 11.798], [6.075, 0.627, 9.335], [0.291, 10.341, 7.809], [3.583, 8.041, 5.693], [9.866, 8.601, 6.103], [5.073, 6.066, 6.257], [10.054, 2.414, 5.747], [3.818, 7.552, 14.684], [10.297, 5.494, 13.586], [5.263, 2.073, 9.205], [4.522, 9.266, 10.203], [5.875, 2.416, 5.466], [7.478, 7.368, 6.295], [3.532, 6.531, 6.297], [8.811, 2.454, 8.377], [3.691, 1.82, 13.821], [6.568, 6.095, 6.832], [8.668, 3.624, 9.488], [2.355, 0.255, 10.058], [5.808, 3.669, 12.848], [2.935, 6.519, 7.818], [3.262, 5.081, 10.022], [10.207, 0.818, 5.409], [3.209, 9.513, 6.281], [4.454, 4.182, 12.121], [0.628, 7.59, 10.013], [1.518, 2.538, 11.248], [4.087, 2.111, 10.298], [9.034, 1.124, 9.328], [2.65, 5.409, 5.483], [6.499, 6.269, 8.453], [6.113, 3.451, 9.453], [4.184, 0.282, 5.905], [2.167, 3.931, 6.024], [0.945, 6.165, 9.199], [8.343, 9.506, 7.922], [10.048, 2.59, 7.357], [7.591, 6.916, 9.421], [7.947, 0.268, 13.856], [9.527, 10.202, 8.819], [7.632, 5.72, 10.536], [0.786, 3.398, 5.321], [3.589, 5.461, 11.605], [2.728, 1.556, 10.983], [10.157, 8.958, 9.76], [2.155, 8.223, 10.159], [0.795, 6.488, 12.777], [2.064, 4.099, 7.659], [3.045, 9.407, 9.487], [3.213, 0.964, 12.471], [1.741, 9.798, 5.685], [7.341, 4.098, 10.321], [8.673, 8.107, 7.127], [3.147, 9.31, 7.883], [10.576, 7.058, 11.43], [6.753, 10.071, 11.606], [6.113, 9.713, 10.191], [3.262, 2.797, 5.62], [2.335, 5.307, 8.729], [6.979, 8.363, 9.819], [7.745, 8.078, 13.371], [7.136, 9.583, 13.127], [5.653, 9.386, 13.815], [0.245, 10.005, 6.219], [4.888, 2.563, 23.397], [8.57, 2.607, 19.532], [6.036, 4.411, 17.81], [2.447, 2.562, 23.458], [9.934, 0.902, 19.333], [3.596, 4.311, 23.032], [10.096, 7.811, 21.443], [2.048, 7.911, 15.571], [1.008, 6.061, 21.933], [10.137, 9.566, 23.393], [7.319, 2.331, 15.953], [6.082, 6.093, 19.789], [7.515, 6.207, 15.841], [6.123, 9.58, 19.792], [5.291, 2.257, 13.525], [10.136, 2.566, 23.396], [7.695, 2.563, 23.45], [3.595, 0.811, 23.031], [7.376, 0.814, 21.632], [8.796, 6.026, 19.398], [8.842, 4.313, 23.024], [4.728, 4.501, 19.288], [2.446, 9.56, 23.456], [1.009, 2.563, 21.927], [10.099, 0.82, 21.44], [2.045, 9.875, 18.181], [4.73, 0.669, 19.323], [11.293, 9.656, 19.827], [3.617, 6.348, 19.106], [11.055, 0.704, 17.587], [3.595, 7.81, 23.033], [3.139, 1.121, 18.345], [1.918, 5.747, 18.086], [6.257, 6.064, 21.923], [7.372, 4.314, 21.634], [8.843, 7.812, 23.025], [8.863, 9.508, 19.515], [7.216, 2.579, 18.022], [4.848, 0.814, 21.446], [8.752, 7.784, 17.655], [7.696, 6.064, 23.449], [4.889, 9.566, 23.403], [10.053, 7.785, 19.292], [4.847, 7.817, 21.446], [4.854, 7.844, 19.381], [8.845, 0.814, 23.023], [2.124, 0.812, 21.642], [1.011, 9.561, 21.926], [11.277, 5.998, 19.82], [9.869, 4.216, 19.312], [5.703, 2.556, 19.633], [6.258, 2.563, 21.924], [1.109, 7.824, 17.979], [8.474, 4.218, 17.524], [11.119, 2.538, 19.836], [2.122, 4.314, 21.646], [2.448, 6.061, 23.464], [4.891, 6.064, 23.4], [3.598, 9.393, 19.445], [7.696, 9.564, 23.451], [6.144, 7.818, 17.836], [3.049, 9.153, 16.697], [10.093, 4.319, 21.441], [4.844, 4.317, 21.443], [10.137, 6.062, 23.405], [8.501, 0.859, 17.813], [2.124, 7.808, 21.644], [7.461, 9.488, 18.104], [6.257, 9.564, 21.928], [7.389, 6.076, 17.951], [11.053, 4.34, 17.75], [7.373, 7.814, 21.634], [1.932, 6.066, 16.143], [5.762, 6.912, 14.166], [5.975, 0.661, 17.715], [2.043, 2.594, 16.748], [9.474, 0.646, 15.726], [8.957, 7.898, 15.317], [0.834, 3.474, 13.143], [2.668, 3.016, 14.146], [10.701, 9.196, 15.512], [3.456, 8.904, 12.695], [3.181, 4.091, 18.211], [10.087, 2.643, 14.784], [5.997, 0.563, 15.396], [3.802, 0.882, 15.094], [4.452, 6.744, 12.016], [1.376, 7.748, 13.563], [8.338, 4.121, 15.245], [6.389, 4.671, 13.956], [7.678, 9.562, 16.074]]}, "run_times": ["melt and quench of 2 cells with the learned potential PET-MAD, 64 runs (163 atoms): 2,127 to 6,183 s each on 4 vCPUs (AMD EPYC, Intel Xeon).", "r²SCAN relaxation in VASP, 128 runs (163 atoms): 764 to 6,133 s each on 16 vCPUs (AMD EPYC, Intel Xeon).", "HSE06 single point in VASP, 4 runs (163 atoms): 1,410 to 1,821 s each on 16 vCPUs (AMD EPYC, Intel Xeon)."]}